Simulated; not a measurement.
{"formula": "Li2SnBr4", "space_group": "C2/m", "property": "Mössbauer parameters", "of": {"nucleus": "119Sn"}, "method": {"name": "r²SCAN+rVV10", "program": "dft", "known_error": "In our tests its isomer shifts missed 27 measured ones by 0.12 mm/s on average, and its splittings were typically a quarter off, and too large for tin(II)."}, "notes": ["The parameters are for atoms at rest. Velocities are for the γ ray of 23.87 keV. The splitting has the sign of eQVzz, for the excited level's tabulated quadrupole moment Q of −132 mb (Stone, IAEA, INDC(NDS)-0833, 2021).", "The isomer shift is against CaSnO₃ or SnO₂, from the density at the nucleus by a straight line that is fitted to the measured shifts of 27 sites. How well it ranks similar crystals hasn't been tested.", "Spin–orbit coupling is left out, which can move the gradients at and beside Sn. In our tests it moved some heavy elements' by next to nothing, and Bi's in Bi₂Se₃ by over half.", "The remaining notes are on the crystal's structure and ground state.", "The gap of a halide in r²SCAN+rVV10 is typically 25 to 35% too narrow, by our tests."], "caution": "The crystal's structure or ground state is in some doubt; see the notes after the results.", "structure": {"cell": {"a": 14.26, "b": 4.298, "c": 6.664, "beta": 109.95}, "sites": [["Li", "4i", 0.2923, 0, 0.3449], ["Sn", "2a", 0, 0, 0], ["Br", "4i", 0.1322, 0, 0.4555], ["Br", "4i", 0.362, 0, 0.0356]], "relaxed_in": "r²SCAN+rVV10", "starting_structure": "a calculated one from the Alexandria database"}, "values": {"sites": {"Sn": {"isomer_shift_mm_per_s": 4.27, "quadrupole_splitting_mm_per_s": -0.21, "Vzz_1e21_V_per_m2": 2.5, "asymmetry": 0.09, "Vzz_axis": "at 45° to its shortest bond (to Br)"}}}, "ground_state": {"method": "r²SCAN+rVV10", "program": "dft", "energy_above_hull_meV_per_atom": 47, "magnetic_order": "none"}, "notes_on_the_results": {"notes": ["By Löwdin's projections, Sn's valence shell holds 1.97 s and 1.42 p electrons, of which the p orbital along the axis of Vzz holds 0.45 electrons, and the two across it 0.49 each on average. These counts move charge from anions to cations, so they compare only between sites with like neighbours, and to about 0.03 electron. In our tests an imbalance of under 0.2 electron followed the gradient poorly. In a few test crystals an s electron was worth about +3.6 mm/s of shift, and a p electron −0.4.", "The remaining notes are on the crystal's structure and ground state.", "The crystal's relaxation moved far from the starting structure."]}, "run_times": {"this_property": ["r²SCAN+rVV10 single point with electric field gradients (7 atoms, 225 k-points): 23 s on 4 vCPUs (Intel Xeon).", "r²SCAN+rVV10 single point (7 atoms, 225 k-points): 28 s on 4 vCPUs (Intel Xeon).", "Together these used 3.4 vCPU-minutes."]}}